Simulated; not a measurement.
{"material": "amorphous SiO₂/largely crystalline HfO₂ with an oxide layer of 75% Ba and 25% Ca", "family": "dipole layers between amorphous silica and largely crystalline hafnia", "design": {"dopant": "Ca", "codopant": "Ba", "share": 75}, "added_cations_1e14_per_cm2": {"Ba": 5.44, "Ca": 1.81}, "method": "Learned potentials made this structure. NEP89 quenched the two films, and PET-MAD relaxed them, and then, with every mass set to 25 u, melted the middle of the stack at 5000 K, held it at 3200 K for 4.5 ps, cooled it to 1400 K in 9 ps and then to 100 K, and relaxed it. r²SCAN at 500 eV (PAW, Γ point, dipole correction) then relaxed it for up to 12 steps, towards 0.12 eV/Å. Atoms tagged 0 stayed where the potentials put them, and those tagged 2 moved as one body. The undoped stacks' and crystalline oxides' values were calculated beforehand in the DFT code, with the same PAW files. A threshold shift is the vacuum step of a blank, which is the same stack with a layer of HfO₂, less this stack's.", "check_against_measurements": "This method missed its check: for six elements, differences between mean shifts were 0.32 V off, where 0.25 was allowed and predicting no change gives 0.44. That supports a large change's direction, and not its size. The other quantities are unchecked. No measured shift was compared for Ba. No measured shift was compared for Ca.", "limits": "There is no silicon channel, gate metal or fixed charge, and the layer was put at the interface by hand. The potentials have no explicit long-range electrostatics. PET-MAD's energies favour large dipoles more than r²SCAN's do, so it probably exaggerates differences between layers. The slab's free faces can set its gap. The melt's height is fixed by an assumed volume for each oxide, which the added thickness mostly repeats.", "note": "This is one small glass. Its step scatters from glass to glass by 0.6 to 1.2 V, depending on the layer, so only the mean of many is a prediction. A state's shares are as the DFT code divides it among the atoms, and another division would give other shares.", "zero_of_the_shifts": "The blank only adds HfO₂ to HfO₂, which should shift nothing, yet its vacuum step lies 0.26 ± 0.05 V from that of the stack with no layer, for an unknown cause. So the zero of these shifts is unsure by about that much, and those from the blank were mostly more negative than the measured ones.", "threshold_shift_of_all_cells_V": {"mean": -1.33, "standard_error": 0.085, "cells": 128, "mean_from_the_stack_with_no_layer": -1.065}, "r2SCAN": {"vacuum_step_hafnia_less_silica_eV": -1.221, "slab_gap_eV": 3.213, "highest_filled_state_shares": {"O": 0.95, "Si": 0.02, "Hf": 0.0, "Ba": 0.02, "Ca": 0.0}, "lowest_empty_state_shares": {"O": 0.42, "Si": 0.0, "Hf": 0.55, "Ba": 0.02, "Ca": 0.0}, "threshold_shift_V": -0.207, "largest_force_left_eV_per_angstrom": 0.097, "dopants": {"Ba": {"effective_coordination_number": 5.45, "oxygen_bond_angstrom": 2.723, "share_of_its_oxygens_on_Si": 0.69, "share_of_its_oxygens_on_Hf": 0.38}, "Ca": {"effective_coordination_number": 4.54, "oxygen_bond_angstrom": 2.374, "share_of_its_oxygens_on_Si": 0.6, "share_of_its_oxygens_on_Hf": 0.5}}, "Si_O_Si_bridges": 43, "oxygens_on_one_Si": 11, "O_O_bonds": 0}, "structure_from_the_learned_potentials": {"cell_angstrom": [10.5, 10.5, 30.0], "elements": "O Si Si Si O O O Si O O O Si Si O Si O Si Si Si O Si O O Si O O O Si Si O O O O O Si O O Si O O Si O O O O Si O O Si O O O O Si O Si O O O Si Si O O Si O O O O O O O O O O O O O O O Hf O O O Hf O O O Hf O O Hf O Hf O O O O Hf O O O Hf O O Hf O O Hf Hf Hf O O O Hf O Hf O O O O O Hf Hf Hf Hf O O O Hf Hf O O Hf O O O Hf Hf Hf O Hf O O O Ba Ba O O O Ba O Ca O Ba O O Ba Ca O Ba", "tags": "0011110000011011100100011010011000111010011111001101010011111000110111101221211111121212122121112112222112212112212122121212211112221222112122211111111111111111", "positions_angstrom": [[3.377, 3.662, 6.158], [4.443, 4.417, 7.142], [7.196, 6.525, 9.34], [6.479, 10.246, 15.06], [10.173, 1.612, 14.685], [4.644, 4.153, 11.21], [4.053, 10.207, 8.606], [3.452, 9.07, 7.603], [10.32, 10.194, 5.971], [0.429, 7.787, 7.254], [9.6, 4.135, 7.469], [1.488, 6.208, 14.411], [4.826, 0.467, 9.787], [0.727, 4.237, 5.514], [7.494, 1.333, 10.548], [6.018, 8.148, 12.258], [9.332, 0.265, 15.126], [1.226, 7.245, 8.603], [0.24, 4.218, 8.588], [0.538, 0.354, 12.595], [5.361, 7.169, 7.086], [0.87, 9.965, 8.426], [9.397, 2.346, 5.48], [9.626, 8.416, 10.355], [0.996, 1.368, 10.09], [4.699, 8.564, 6.699], [7.164, 0.21, 11.747], [9.644, 3.925, 5.882], [10.428, 0.563, 9.101], [7.842, 0.406, 14.481], [9.38, 9.745, 9.554], [4.219, 6.012, 7.019], [7.773, 5.666, 8.113], [6.551, 6.678, 6.094], [0.918, 1.594, 13.568], [6.924, 2.819, 11.016], [10.32, 3.785, 10.072], [0.819, 9.331, 6.926], [6.483, 4.652, 12.966], [2.749, 7.837, 8.441], [1.814, 3.294, 6.36], [8.372, 7.391, 10.05], [2.268, 3.638, 10.641], [1.661, 4.724, 15.004], [10.456, 6.512, 13.981], [0.35, 9.288, 12.952], [6.019, 4.172, 6.749], [0.948, 5.666, 8.699], [5.94, 9.745, 12.207], [6.356, 0.831, 9.425], [9.992, 1.498, 7.848], [2.864, 6.364, 13.462], [1.41, 1.772, 5.95], [3.744, 3.365, 10.102], [2.364, 9.515, 6.475], [7.235, 5.285, 6.604], [10.063, 9.428, 14.423], [4.014, 1.801, 10.134], [0.604, 7.755, 10.011], [0.864, 2.789, 10.854], [6.288, 4.227, 11.461], [4.112, 3.984, 8.666], [5.928, 7.349, 8.614], [10.37, 1.303, 6.266], [6.685, 5.517, 10.493], [0.728, 2.813, 12.473], [1.483, 3.366, 7.958], [5.436, 10.175, 13.749], [4.708, 10.022, 11.124], [8.991, 1.482, 10.112], [1.805, 8.676, 12.838], [8.346, 4.826, 5.487], [1.762, 7.41, 15.586], [3.42, 5.318, 22.702], [10.419, 0.067, 22.699], [10.058, 1.637, 19.175], [6.919, 7.846, 22.512], [5.253, 2.365, 20.65], [1.49, 1.509, 20.943], [1.896, 5.482, 19.474], [7.425, 7.043, 18.424], [1.314, 9.387, 20.384], [4.026, 8.785, 16.467], [10.42, 3.844, 24.088], [0.624, 7.313, 18.582], [8.668, 2.551, 24.459], [5.359, 6.24, 16.638], [1.669, 1.181, 22.982], [2.717, 5.732, 17.644], [5.169, 7.803, 24.467], [3.42, 3.843, 24.084], [1.69, 9.841, 17.491], [5.171, 1.18, 22.982], [1.732, 3.923, 20.752], [1.547, 6.718, 20.954], [5.388, 9.154, 21.033], [3.418, 2.592, 22.498], [5.808, 8.099, 17.138], [3.862, 4.381, 19.565], [1.673, 4.991, 24.518], [3.419, 0.065, 22.696], [8.67, 6.436, 22.999], [1.669, 2.55, 24.452], [8.72, 6.585, 20.745], [10.392, 3.112, 20.448], [8.67, 10.247, 24.516], [10.42, 5.32, 22.706], [6.955, 8.041, 20.27], [10.419, 9.1, 24.094], [2.406, 7.938, 17.435], [0.003, 4.674, 19.122], [5.17, 2.549, 24.454], [10.412, 2.596, 22.501], [8.395, 5.31, 18.769], [5.17, 4.99, 24.517], [10.341, 7.994, 20.379], [10.411, 7.847, 22.513], [8.667, 7.804, 24.474], [2.24, 2.198, 18.397], [6.918, 2.594, 22.499], [3.604, 7.822, 19.068], [8.669, 1.184, 22.984], [6.276, 4.124, 20.682], [5.172, 6.432, 22.995], [6.921, 3.843, 24.087], [8.701, 9.165, 20.178], [5.694, 6.132, 20.837], [6.276, 9.216, 18.684], [3.531, 9.066, 20.582], [3.42, 9.099, 24.091], [6.922, 5.319, 22.704], [1.671, 10.246, 24.513], [1.292, 0.484, 19.084], [5.168, 10.246, 24.514], [1.667, 7.804, 24.466], [8.671, 4.992, 24.52], [4.596, 4.756, 17.665], [3.241, 2.506, 20.237], [6.92, 9.098, 24.093], [8.327, 3.746, 20.39], [1.67, 6.433, 22.996], [6.92, 0.066, 22.699], [3.417, 7.844, 22.51], [6.5, 4.355, 18.696], [7.519, 0.868, 18.505], [3.586, 7.269, 11.222], [3.415, 0.376, 19.689], [8.958, 5.156, 16.965], [9.695, 8.602, 11.975], [9.573, 7.703, 16.41], [4.334, 3.249, 16.528], [3.599, 1.066, 16.666], [5.811, 0.494, 16.291], [0.375, 3.456, 16.596], [9.226, 0.028, 16.691], [2.279, 1.608, 14.414], [7.985, 6.679, 13.219], [3.436, 8.494, 14.317], [6.861, 8.671, 15.502], [3.846, 3.857, 14.027]]}, "structure_after_r2SCAN": {"cell_angstrom": [10.5, 10.5, 30.0], "elements": "O Si Si Si O O O Si O O O Si Si O Si O Si Si Si O Si O O Si O O O Si Si O O O O O Si O O Si O O Si O O O O Si O O Si O O O O Si O Si O O O Si Si O O Si O O O O O O O O O O O O O O O Hf O O O Hf O O O Hf O O Hf O Hf O O O O Hf O O O Hf O O Hf O O Hf Hf Hf O O O Hf O Hf O O O O O Hf Hf Hf Hf O O O Hf Hf O O Hf O O O Hf Hf Hf O Hf O O O Ba Ba O O O Ba O Ca O Ba O O Ba Ca O Ba", "tags": "0011110000011011100100011010011000111010011111001101010011111000110111101221211111121212122121112112222112212112212122121212211112221222112122211111111111111111", "positions_angstrom": [[3.377, 3.662, 6.158], [4.443, 4.417, 7.142], [7.2, 6.523, 9.342], [6.615, 10.106, 15.037], [10.28, 1.504, 14.672], [4.68, 4.133, 11.197], [4.053, 10.207, 8.606], [3.452, 9.07, 7.603], [10.32, 10.194, 5.971], [0.429, 7.787, 7.254], [9.6, 4.135, 7.469], [1.594, 6.098, 14.397], [4.851, 0.436, 9.793], [0.727, 4.237, 5.514], [7.514, 1.287, 10.533], [6.078, 8.074, 12.174], [9.452, 0.153, 15.113], [1.226, 7.245, 8.603], [0.24, 4.218, 8.588], [0.686, 0.267, 12.578], [5.361, 7.169, 7.086], [0.87, 9.965, 8.426], [9.397, 2.346, 5.48], [9.644, 8.412, 10.355], [1.014, 1.358, 10.072], [4.699, 8.564, 6.699], [7.211, 0.156, 11.727], [9.644, 3.925, 5.882], [10.428, 0.563, 9.101], [7.967, 0.284, 14.454], [9.386, 9.733, 9.546], [4.219, 6.012, 7.019], [7.773, 5.666, 8.113], [6.551, 6.678, 6.094], [1.012, 1.524, 13.545], [6.934, 2.773, 10.987], [10.342, 3.775, 10.08], [0.819, 9.331, 6.926], [6.54, 4.59, 12.949], [2.749, 7.837, 8.441], [1.814, 3.294, 6.36], [8.387, 7.383, 10.057], [2.294, 3.618, 10.639], [1.741, 4.615, 14.99], [10.589, 6.445, 13.924], [0.469, 9.206, 12.94], [6.019, 4.172, 6.749], [0.948, 5.666, 8.699], [5.998, 9.67, 12.177], [6.382, 0.774, 9.414], [9.992, 1.498, 7.848], [2.979, 6.252, 13.464], [1.41, 1.772, 5.95], [3.771, 3.343, 10.1], [2.364, 9.515, 6.475], [7.235, 5.285, 6.604], [10.206, 9.335, 14.416], [4.057, 1.784, 10.135], [0.614, 7.751, 10.007], [0.891, 2.769, 10.851], [6.322, 4.188, 11.442], [4.112, 3.984, 8.666], [5.928, 7.349, 8.614], [10.37, 1.303, 6.266], [6.726, 5.486, 10.484], [0.754, 2.744, 12.466], [1.483, 3.366, 7.958], [5.547, 10.051, 13.747], [4.746, 10.0, 11.135], [9.012, 1.46, 10.096], [1.912, 8.564, 12.819], [8.346, 4.826, 5.487], [1.877, 7.28, 15.59], [3.582, 5.186, 22.694], [10.581, -0.064, 22.691], [10.226, 1.499, 19.163], [7.081, 7.714, 22.503], [5.424, 2.204, 20.666], [1.648, 1.389, 20.93], [2.084, 5.34, 19.475], [7.594, 6.882, 18.411], [1.451, 9.268, 20.392], [4.185, 8.588, 16.453], [10.582, 3.712, 24.079], [0.758, 7.203, 18.555], [8.83, 2.419, 24.451], [5.553, 6.069, 16.625], [1.832, 1.049, 22.973], [2.9, 5.592, 17.632], [5.331, 7.671, 24.459], [3.582, 3.711, 24.076], [1.887, 9.729, 17.475], [5.334, 1.048, 22.973], [1.916, 3.8, 20.764], [1.697, 6.586, 20.94], [5.542, 8.996, 21.017], [3.58, 2.46, 22.49], [5.98, 7.937, 17.105], [4.037, 4.22, 19.555], [1.836, 4.859, 24.51], [3.582, -0.067, 22.688], [8.832, 6.304, 22.99], [1.831, 2.418, 24.444], [8.895, 6.441, 20.745], [10.575, 2.978, 20.439], [8.832, 10.115, 24.507], [10.583, 5.188, 22.698], [7.112, 7.886, 20.255], [10.581, 8.968, 24.086], [2.552, 7.798, 17.436], [0.19, 4.537, 19.115], [5.332, 2.418, 24.445], [10.574, 2.464, 22.492], [8.566, 5.152, 18.769], [5.332, 4.858, 24.509], [10.501, 7.858, 20.369], [10.573, 7.715, 22.504], [8.829, 7.672, 24.465], [2.417, 2.054, 18.393], [7.08, 2.462, 22.491], [3.718, 7.67, 19.092], [8.831, 1.052, 22.976], [6.458, 3.962, 20.687], [5.334, 6.3, 22.987], [7.083, 3.711, 24.078], [8.846, 9.021, 20.176], [5.865, 5.98, 20.82], [6.426, 9.043, 18.66], [3.683, 8.922, 20.6], [3.582, 8.967, 24.082], [7.084, 5.187, 22.695], [1.833, 10.114, 24.504], [1.46, 0.344, 19.079], [5.331, 10.114, 24.505], [1.829, 7.672, 24.457], [8.834, 4.86, 24.511], [4.766, 4.599, 17.658], [3.415, 2.361, 20.238], [7.082, 8.966, 24.085], [8.512, 3.587, 20.402], [1.832, 6.301, 22.987], [7.083, -0.066, 22.691], [3.58, 7.712, 22.502], [6.675, 4.182, 18.701], [7.662, 0.713, 18.507], [3.581, 7.187, 11.201], [3.572, 0.235, 19.712], [9.129, 4.983, 16.976], [9.768, 8.576, 11.97], [9.704, 7.544, 16.381], [4.484, 3.106, 16.515], [3.747, 0.928, 16.653], [5.958, 0.332, 16.288], [0.56, 3.287, 16.618], [9.345, -0.1, 16.673], [2.382, 1.567, 14.375], [8.106, 6.583, 13.125], [3.556, 8.352, 14.315], [7.003, 8.528, 15.454], [3.967, 3.767, 14.029]]}, "run_times": ["melt and quench of 2 cells with the learned potential PET-MAD, 64 runs (160 atoms): 2,040 to 4,809 s each on 4 vCPUs (AMD EPYC, Intel Xeon).", "r²SCAN relaxation, 128 runs (160 atoms): 93 to 1,182 s each on 16 vCPUs (AMD EPYC, Intel Xeon).", "HSE06 single point, 4 runs (160 atoms): 399 to 710 s each on 16 vCPUs (AMD EPYC, Intel Xeon)."]}